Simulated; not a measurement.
{"formula": "SrCo(PO4)2", "space_group": "C2/m", "property": "dielectric response", "method": {"name": "r²SCAN+U (U = 2.3 eV on Co) finite displacements for the vibrations and the Born charges, by forces and Berry phases, and HSE06 perturbation theory for the electronic permittivity, at 0 K, in its magnetic order", "program": "dft", "known_error": "In our tests of this method on magnetic insulators in which HSE06 gave a value, most of them with a U, the electronic permittivity was typically 5% from the measured one (12 crystals, whose mean errors reached 10%), and the static one typically 7% (15, many measured at room temperature, whose mean errors reached 21%)."}, "notes": ["Perturbation theory here doesn't take r²SCAN with spin, so the electronic permittivity is HSE06's, on the same structure.", "The indices and the reflectance, at normal incidence, hold well below the gap and above the vibrations, and the polarisability is by Clausius and Mossotti's relation. A single permittivity is a mean over directions, and the single index and the reflectance follow from the mean electronic permittivity. The principal indices are listed lowest first, and the birefringence is their spread.", "Tensors have x along a and y in the plane of a and b, and a Born tensor is that of the atom at its site's listed position, with a row for each direction of the field. An element's sites are numbered in the structure's order.", "The listed frequencies are harmonic, at Γ and transverse, with each degenerate set given once. Stability away from Γ wasn't calculated.", "The remaining notes are on the crystal's structure and ground state.", "In our tests on oxides, the gap in r²SCAN with a U missed measured ones by 0.5 eV on average, and was about as often too wide as too narrow.", "r²SCAN+U can choose the wrong magnetic order, or give one to a crystal that really has none."], "caution": "Some of these results are doubtful; see the notes after them.", "values": {"static_permittivity": 12.9, "electronic_permittivity": 4.21, "ionic_permittivity": 8.66, "refractive_index": 2.05, "principal_refractive_indices": [1.866, 2.051, 2.221], "birefringence": 0.356, "reflectance_below_the_gap": 0.119, "electronic_polarisability_Å3_per_formula_unit": 17.6, "static_permittivity_tensor": [[12.9, 0, 0.99], [0, 18.8, 0], [0.99, 0, 6.91]], "electronic_permittivity_tensor": [[4.93, 0, -0.03], [0, 4.21, 0], [-0.03, 0, 3.48]], "born_charges_e": [{"site": "Sr", "mean": 2.74, "tensor": [[2.33, 0, 0.1], [0, 2.17, 0], [-0.41, 0, 3.71]]}, {"site": "Co", "mean": 4.01, "tensor": [[5.94, 0, -0.53], [0, 4.01, 0], [0.52, 0, 2.08]]}, {"site": "P", "mean": 4.57, "tensor": [[5.28, 0, 2.77], [0, 5.37, 0], [-0.61, 0, 3.06]]}, {"site": "O1", "mean": -2.02, "tensor": [[-4.04, 0, -2.31], [0, -0.9, 0], [-0.57, 0, -1.12]]}, {"site": "O2", "mean": -1.93, "tensor": [[-1.84, 0, -0.02], [0, -1.69, 0], [0.69, 0, -2.27]]}, {"site": "O3", "mean": -2.0, "tensor": [[-1.77, -1.17, -0.11], [-1.01, -2.94, 0.59], [0.22, 0.55, -1.28]]}], "infrared_active_frequencies_cm-1": [67, 100, 175, 180, 241, 278, 364, 368, 423, 467, 513, 538, 572, 677, 915, 924, 975, 1090], "permittivity_that_each_adds": [3.32, 0.43, 0.09, 0.89, 0.46, 0.15, 0.67, 0.57, 0.05, 0.11, 0.04, 0.4, 0.02, 0.07, 0.69, 0.52, 0.04, 0.14], "other_optical_frequencies_cm-1": [117, 196, 205, 241, 295, 383, 450, 489, 523, 531, 625, 915, 940, 984, 1153], "highest_polar_longitudinal_frequency_cm-1": 1163}, "structure": {"cell": {"a": 7.699, "b": 5.089, "c": 7.319, "beta": 94.97}, "sites": [["Sr", "2a", 0, 0, 0], ["Co", "2c", 0, 0, 0.5], ["P", "4i", 0.3721, 0, 0.7037], ["O", "4i", 0.2349, 0, 0.5371], ["O", "4i", 0.3105, 0, 0.894], ["O", "8j", 0.0133, 0.2505, 0.3114]], "relaxed_in": "r²SCAN+U (U = 2.3 eV on Co)", "starting_structure": "a calculated one from the Alexandria database"}, "ground_state": {"method": "r²SCAN+U", "program": "dft", "energy_above_hull_meV_per_atom": 88, "magnetic_order": "antiferromagnetic"}, "notes_on_the_results": {"notes": ["Of the 8.66 that the ions add to the mean permittivity, 3.32 comes from the vibration at 67 cm⁻¹ (kinetic energy 62% Sr and 29% O) and 0.89 from that at 180 cm⁻¹ (69% Sr and 20% O). The polar vibrations' mean frequency, weighted by what each adds and taken over inverse squares, is 102 cm⁻¹.", "The lowest optical vibration's kinetic energy is 62% Sr and 29% O, and the highest one's 59% O and 41% P.", "Where the gap without exact exchange is narrow or closed, as it is here, HSE06's electronic permittivity can be far off.", "The structure's symmetry forbids piezoelectricity.", "For comparison, the crystal was relaxed again and calculated wholly in PBEsol, with a U of 3.32 eV on Co. Its volume there is 0.5% smaller. Its gap on the k-mesh is then 0.45 eV. That gives a mean electronic permittivity of 6.25 and a static one of 17.8, with the lowest vibration at 52 cm⁻¹. That relaxation, and any run in PBEsol with phonons or Berry phases, count in this record's times, but not in its values."]}, "run_times": {"this_property": ["r²SCAN+U finite-difference Γ-point phonons with their ground state (24 atoms, 80 k-points, spin-polarised): 6.8 min on 16 vCPUs (AMD EPYC).", "r²SCAN+U single point with Berry-phase polarisation, 23 runs (24 atoms, 320 k-points, spin-polarised): 46 s to 5.5 min each on 16 vCPUs, summing to 48 min.", "HSE06 single point (24 atoms, 36 k-points, spin-polarised): 8.0 min on 16 vCPUs (Intel Xeon).", "HSE06 DFPT permittivity and Born charges with their ground state (24 atoms, 36 k-points, further k-points of its own for the field's response, spin-polarised): 11 min on 32 vCPUs (Intel Xeon).", "PBEsol+U single point, 8 runs (24 atoms, spin-polarised): from 9 s (24 k-points, light settings) to 31 s (36 k-points) on 4 vCPUs (AMD EPYC), summing to 2.1 min.", "PBEsol+U single point, 2 runs (24 atoms, spin-polarised): 16 s (135 k-points) and 23 s (192 k-points) on 16 vCPUs (AMD EPYC).", "PBEsol+U search for the lowest filling of the orbitals, 2 runs (24 atoms, 9 k-points, spin-polarised, light settings): 9 to 63 s each on 4 vCPUs (AMD EPYC).", "PBEsol+U relaxation (24 atoms, 64 k-points, spin-polarised, 7 steps): 23 s on 16 vCPUs (AMD EPYC).", "PBEsol+U single point with band energies, 2 runs (24 atoms, 135 k-points, spin-polarised): 20 s (bands at 23 k-points) and 51 s (bands at 143 k-points) on 16 vCPUs (AMD EPYC).", "PBEsol+U DFPT Γ-point phonons, permittivity and Born charges with their ground state (24 atoms, 135 k-points, further k-points of its own for the field's response, spin-polarised): 7.0 min on 16 vCPUs (AMD EPYC).", "PBEsol+U DFPT Γ-point phonons with their ground state (24 atoms, 560 k-points, spin-polarised): 52 min on 16 vCPUs (Intel Xeon).", "Together these used 39 vCPU-hours."]}}